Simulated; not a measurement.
{"formula": "Li2CuO2", "space_group": "C2/m", "property": "refractive index and optical absorption", "method": {"name": "r²SCAN by independent particles, moved to HSE06's gap, without excitons, local fields, phonons or spin–orbit coupling", "program": "dft", "known_error": "We have no test on magnets, and in our tests on 54 other crystals with direct gaps over 1.2 eV, it missed the refractive index measured below the gap by 3% on average."}, "notes": ["The onsets share the error of HSE06's gap. In our tests on nine magnetic oxides of copper, HSE06's gap was always wider than the measured one, by 1.4 eV on average.", "The remaining notes are on the crystal's structure and ground state.", "A real form can lie above another if it is made at high pressure or temperature. DFT can also misrank two forms, as r²SCAN puts rutile above anatase, and hcp Co above bcc.", "r²SCAN binds monovalent Cu in oxides too weakly against divalent Cu and the metal, by about 0.1 eV for each Cu atom in our test against measurement. So it makes Cu₂O unstable against CuO and Cu, though the real one is stable.", "r²SCAN can choose the wrong magnetic order, or give one to a crystal that really has none."], "caution": "Some of these results are doubtful; see the notes after them.", "structure": {"cell": {"a": 6.322, "b": 2.822, "c": 5.256, "beta": 103.1}, "sites": [["Li", "4i", 0.3272, 0, 0.3573], ["Cu", "2a", 0, 0, 0], ["O", "4i", 0.3936, 0, 0.7441]], "relaxed_in": "r²SCAN", "starting_structure": "a calculated one from the Materials Project"}, "values": {"refractive_index_at_long_wavelengths": 1.91, "electronic_permittivity": 3.63, "refractive_index_at_589_nm": 1.97, "refractive_index_at_589_nm_by_polarisation": {"at 15° from a": 1.75, "at 28° from c": 1.98, "at 3° from b": 2.15}, "birefringence_at_long_wavelengths": 0.321, "birefringence_at_589_nm": 0.398, "abbe_number": 19, "onset_of_direct_absorption_at_1_per_μm_eV": 3.84, "onset_above_band_gap_eV": 0.22, "onset_of_direct_absorption_at_10_per_μm_eV": 3.91, "direct_absorption_at_589_nm_per_μm": 0, "efficiency_of_an_ideal_solar_cell_0.5_μm_thick_by_direct_absorption_percent": 0.2}, "ground_state": {"method": "r²SCAN", "program": "dft", "energy_above_hull_meV_per_atom": 31, "magnetic_order": "antiferromagnetic"}, "notes_on_the_results": {"notes": ["Every transition is moved up by 2.21 eV, which makes the least direct gap 3.84 eV, as in HSE06. The band gap in HSE06 is 3.62 eV, and without phonons nothing is absorbed between the two.", "The transition across r²SCAN's least direct gap is weak: its Kane energy 2|p|²/m is 0.02 eV, as a mean over polarisations. No transition at that point up to 3.0 eV higher has a mean Kane energy of 1 eV. But absorption is strong just above that gap, so the transition across the least direct gap doesn't describe the edge.", "Some polarisation reaches 1 per μm at 3.84 eV, but from 4.49 to 4.65 eV none does, and only at 5.41 eV do they all. The first polarisation lies along b and the last at 16° from a, 90° apart. In between, the strongest absorption falls back to 0.57 per μm, at 4.52 eV.", "Up to 11 eV, the mean ε₂, smoothed by 0.1 eV, has peaks of 5.5 at 4.1 eV, 2.7 at 5.5 eV, 2.8 at 6.5 eV and 3.9 at 8.7 eV.", "The shift exceeds the gap that it corrects, so the strength of the absorption near the edge is uncertain. Where that absorption is strong, the index is uncertain too, even at long wavelengths. In a magnet one shift for all transitions is crude, and those within an ion's own shell, which colour many such crystals, are missing. Its magnetic order, with its orbitals, has less symmetry than the given structure, and so adds to any difference between polarisations. Domains, or warmth, would average that part out.", "A weaker band lies below the main absorption, and the onset at 1 per μm may be either's.", "The remaining notes are on the crystal's structure and ground state.", "The crystal lies 31 meV per atom above another structure of this formula, a measured one (COD 1006072) in space group Immm.", "A non-collinear magnetic order, of which none was calculated, is likely to be lower.", "Without a U, the gap in r²SCAN of a compound with moments on an open d shell can be several times too narrow."]}, "run_times": {"this_property": ["HSE06 single point with band energies (20 atoms, 40 k-points, bands at 8 k-points, spin-polarised): 53 s on 16 vCPUs (AMD EPYC).", "r²SCAN single point with independent-particle optics (20 atoms, 288 k-points, 144-point k-mesh for the optics, 121 bands, k·p interpolation between the k-points, spin-polarised): 80 s on 16 vCPUs (AMD EPYC).", "r²SCAN single point with independent-particle optics (20 atoms, 288 k-points, 1 k-point for the optics, 27 empty bands, spin-polarised): 64 s on 16 vCPUs (AMD EPYC).", "Together these used 53 vCPU-minutes."]}}